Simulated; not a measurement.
{"formula": "Tl2MnF5", "space_group": "P4/mmm", "property": "relaxed structure and formation energy", "method": {"name": "r²SCAN+U (U = 1.7 eV on Mn)", "program": "our DFT code", "known_error": "On oxides and halides with a U in our tests, it missed measured formation enthalpies by 0.03 eV per atom and volumes by 1% on average. Its competing phases and elements may have used any of our builds. Put on one zero, their energies agreed within 0.13 meV per atom in nine of ten, but about one magnetic run in fifty ended in another state."}, "notes": ["The values with spin–orbit coupling rest on a further run, with no atom moved and the spins started along c. All the others leave it out. In our tests on six compounds, our DFT code and VASP differed by 0.01 eV per atom on average in the coupling's effect on the formation energy.", "The hull is built from a list of measured and predicted phases of these elements, in the same method. Most of those were relaxed by a learned potential and then loosely by DFT, which in a few left the potential's cell as it was.", "The energies of the metals with a U, and of O₂, F₂ and Cl₂, each have a shift that is fitted to measured formation enthalpies.", "In our tests on fluorides of Cr and Co, the method favoured the metal's higher valence by about 0.2 eV per metal atom, which bears on the energy above the hull.", "A label such as F1 counts that element's sites, in the structure's order.", "The formation energy is relative to hcp Tl, Mn's fitted energy and F₂'s fitted energy.", "Our list of phases has no other structure of this formula, so none was compared.", "Its gap is called direct or indirect in the zone of the magnetic cell, which is twice as large as the crystal's primitive cell and folds its bands.", "In our tests on five chlorides and bromides, the gap in r²SCAN with a U was up to 1.5 eV too narrow. We have tested no fluoride, whose gap may be several eV too narrow.", "r²SCAN+U can choose the wrong magnetic order, or give one to a crystal that really has none."], "caution": "Some of these results are doubtful; see the notes after them.", "structure": {"cell": {"a": 5.994, "c": 4.171}, "sites": [["Tl", "2e", 0, 0.5, 0.5], ["Mn", "1a", 0, 0, 0], ["F", "1b", 0, 0, 0.5], ["F", "4j", 0.22, 0.22, 0]], "relaxed_in": "r²SCAN+U (U = 1.7 eV on Mn)", "before_relaxation": {"source": "a calculated one from the Open Quantum Materials Database", "space_group": "P4/mmm", "cell": {"a": 5.709, "c": 4.109}, "sites": [["Tl", "2e", 0, 0.5, 0.5], ["Mn", "1a", 0, 0, 0], ["F", "1b", 0, 0, 0.5], ["F", "4j", 0.2326, 0.2326, 0]]}}, "values": {"formation_energy_eV_per_atom": -2.402, "energy_above_hull_meV_per_atom": 7, "band_gap_eV": 2.1, "gap_is_direct": false, "least_direct_gap_eV": 2.23, "density_g_per_cm3": 6.19, "volume_Å3_per_atom": 18.73, "magnetic_order": "antiferromagnetic", "kind_of_order_is_decided_in_this_method": true, "net_moment_μB_per_formula_unit": 0.0, "formation_energy_with_spin_orbit_eV_per_atom": -2.351, "band_gap_with_spin_orbit_eV": 2.07, "dimensions_of_bonding": 3, "is_polar": false, "nearest_neighbours_Å": {"Mn–F": 1.86, "Tl–F": 2.98}, "neighbours": {"Tl": "10 F (8 at 2.98 and 2 at 3.00 Å)", "Mn": "6 F (4 at 1.86 and 2 at 2.09 Å) [MnF₆ octahedron, uneven bonds]", "F1": "2 Mn at 2.09 Å (180° apart) and 4 Tl at 3.00 Å", "F2": "1 Mn at 1.86 Å and 4 Tl at 2.98 Å"}, "shortest_distances_of_other_pairs_Å": {"Tl–Mn": 3.65}, "lowest_mixture_of_other_formulas": [{"formula": "Tl3MnF6", "space_group": "I4_1/a", "share_of_atoms": 0.625, "formation_energy_eV_per_atom": -2.311, "structure_is_from": "our own calculations"}, {"formula": "TlMnF4", "space_group": "C2/c", "share_of_atoms": 0.375, "formation_energy_eV_per_atom": -2.574, "structure_is_from": "the Materials Project"}], "energy_above_that_mixture_meV_per_atom": 7}, "notes_on_the_results": {"notes": ["DFT reaches this structure both by itself and after a learned potential has taken the relaxation's first steps. No distortion of lower symmetry was looked for, except any that an order of spins or orbitals brings, so the crystal may be unstable against one.", "Through its 10 F, Tl shares faces with 6 Tl and 4 Mn, and corners with 10 Tl. Through its 6 F, Mn shares faces with 8 Tl, and corners with 2 Mn (Mn–F–Mn 180°).", "The relaxed crystal is itself among the listed phases, one from OQMD.", "Occupations of the d shells' natural orbitals, out of 1 for each spin, with U = 1.7 eV on Mn: Mn, majority 1.00 × 3, 0.98, 0.36 and minority 0.22, 0.14, 0.08, 0.06 × 2.", "The electrons with a U may settle in several states, and this is the lowest that a search found in this cell."]}, "run_times": {"relaxation_and_ground_state": ["The learned potential PET-OMat, first guess at the structure, which DFT may not use (8 atoms): 14 s on 4 vCPUs (AMD EPYC).", "Our DFT code, r²SCAN+U single point, 15 runs (spin-polarised): from 4 s (8 atoms, 54 k-points) to 15 s (16 atoms, 24 k-points, light settings) on 4 vCPUs (Intel Xeon), summing to 2.2 min.", "Our DFT code, r²SCAN+U search for the lowest filling of the orbitals, 3 runs (spin-polarised, light settings): from 4 s (8 atoms, 16 k-points) to 10 s (16 atoms, 2×2×2 k-mesh) on 4 vCPUs (Intel Xeon), summing to 19 s.", "Our DFT code, r²SCAN+U relaxation, 2 runs (8 atoms, spin-polarised): 10 s (54 k-points, 6 steps) and 10 s (72 k-points, 5 steps) on 4 vCPUs (Intel Xeon).", "Our DFT code, r²SCAN+U relaxation, 2 runs (spin-polarised): 8 s (8 atoms, 250 k-points, 2 steps) and 10 s (16 atoms, 5×5×5 k-mesh, 4 steps) on 16 vCPUs (Intel Xeon).", "Our DFT code, r²SCAN+U single point with band energies, 2 runs (16 atoms, 5×5×5 k-mesh, spin-polarised): 10 s (bands at 24 k-points) and 18 s (bands at 39 k-points) on 16 vCPUs (Intel Xeon).", "Our DFT code, r²SCAN+U single point with band energies (16 atoms, 3×3×3 k-mesh, bands at 11 k-points, spin-polarised): 19 s on 4 vCPUs (Intel Xeon).", "Our DFT code, r²SCAN+U+SOC single point with band energies (16 atoms, 3×3×3 k-mesh, bands at 11 k-points): 17 s on 16 vCPUs (Intel Xeon).", "Together these used 31 vCPU-minutes."]}}